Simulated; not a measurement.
{"formula": "HgTe", "space_group": "P3_221", "property": "electronic permittivity and Born charges", "method": {"name": "HSE06 perturbation theory, with the ions held, on the structure from r²SCAN+rVV10", "program": "dft", "known_error": "In our tests of HSE06 on 19 crystals without moments, the electronic permittivity was typically 2% from the measured one, and at worst 35% too low."}, "notes": ["The indices and the reflectance, at normal incidence, hold well below the gap and above the vibrations, and the polarisability is by Clausius and Mossotti's relation. A single permittivity is a mean over directions, and the single index and the reflectance follow from the mean electronic permittivity. The principal indices are listed lowest first, and the birefringence is their spread.", "Tensors have x along a and y in the plane of a and b, and a Born tensor is that of the atom at its site's listed position, with a row for each direction of the field.", "The structure's stability wasn't tested in HSE06.", "The values leave out spin–orbit coupling.", "The remaining notes are on the crystal's structure and ground state.", "Without spin–orbit coupling, a narrow gap in r²SCAN+rVV10 of a compound of Sb, Te, Hg or Tl can be too wide as well as too narrow."], "caution": "Some of these results are doubtful; see the notes after them.", "structure": {"cell": {"a": 4.558, "c": 10.285}, "sites": [["Hg", "3a", 0.3372, 0, "2/3"], ["Te", "3b", 0.4695, 0, "1/6"]], "relaxed_in": "r²SCAN+rVV10", "starting_structure": "a calculated one from the Materials Project"}, "values": {"electronic_permittivity": 13.1, "refractive_index": 3.62, "principal_refractive_indices": [3.455, 3.455, 3.935], "birefringence": 0.48, "reflectance_below_the_gap": 0.322, "electronic_polarisability_Å3_per_formula_unit": 11.8, "electronic_permittivity_tensor": [[11.9, 0, 0], [0, 11.9, 0], [0, 0, 15.5]], "born_charges_e": [{"site": "Hg", "mean": 2.5, "tensor": [[1.96, 0, 0], [0, 2.88, 0.31], [0, -0.2, 2.66]]}, {"site": "Te", "mean": -2.5, "tensor": [[-1.78, 0, 0], [0, -3.05, 0.67], [0, 0.97, -2.66]]}]}, "measured": ["Measured on HgTe (F-43m): electronic permittivity 15.1.", "Measured on HgTe (zincblende, F-43m): electronic permittivity 15 (300 K).", "Measured on HgTe (F-43m): refractive index 3.7."], "ground_state": {"method": "r²SCAN+rVV10", "program": "dft", "energy_above_hull_meV_per_atom": 9, "magnetic_order": "none"}, "notes_on_the_results": {"notes": ["Where the gap without exact exchange is narrow or closed, as it is here, HSE06's electronic permittivity can be far off.", "The remaining notes are on the crystal's structure and ground state.", "The crystal lies 9 meV per atom above another structure of this formula, a measured one (COD 1537778) in space group F-43m."]}, "run_times": {"this_property": ["HSE06 single point (6 atoms, 75 k-points): 21 s on 16 vCPUs (AMD EPYC).", "HSE06 DFPT permittivity and Born charges with their ground state (6 atoms, 75 k-points, 864-point k-mesh for the field's response in a reduced basis, 18-point k-mesh for the exact exchange in that response): 14 min on 32 vCPUs (Intel Xeon).", "Together these used 7.5 vCPU-hours."]}}